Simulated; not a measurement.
{"material": "amorphous SiO₂/largely crystalline HfO₂ with an oxide layer of Ba, at 3.6×10¹⁴ cations/cm²", "family": "thinner and thicker dipole layers between amorphous silica and largely crystalline hafnia", "design": {"dopant": "Ba", "codopant": null, "share": 50, "cations": 4}, "added_cations_1e14_per_cm2": {"Ba": 3.63}, "method": "Learned potentials made this structure. NEP89 quenched the two films, and PET-MAD relaxed them, and then, with every mass set to 25 u, melted the middle of the stack at 5000 K, held it at 3200 K for 4.5 ps, cooled it to 1400 K in 9 ps and then to 100 K, and relaxed it. r²SCAN at 500 eV (PAW, Γ point, dipole correction) then relaxed it for up to 12 steps, towards 0.12 eV/Å. Atoms tagged 0 stayed where the potentials put them, and those tagged 2 moved as one body. The undoped stacks' and crystalline oxides' values were calculated beforehand in the DFT code, with the same PAW files. A threshold shift is the vacuum step of a blank, which is the same stack with a layer of HfO₂, less this stack's. The blank's layer has as many cations as this one. What HSE06 adds to the blank is taken from a blank with eight. No cell was tested for whether bonds still join the silica to the hafnia.", "check_against_measurements": "At this dose the method failed its check. With La, Al and Y, mean shifts from the blank were 0.165 V off, where predicting no shift gives 0.166, though the three came out in the measured order. From the stack with no layer, which wasn't the check's zero, they were 0.05 V off. The measured values were interpolated or scaled from other doses, and the other elements and quantities are unchecked at this one. No measured shift was compared for Ba.", "limits": "There is no silicon channel, gate metal or fixed charge, and the layer was put at the interface by hand. The potentials have no explicit long-range electrostatics. PET-MAD's energies favour large dipoles more than r²SCAN's do, so it probably exaggerates differences between layers. The slab's free faces can set its gap. The melt's height is fixed by an assumed volume for each oxide, which the added thickness mostly repeats.", "note": "This is one small glass. Its step scatters from glass to glass by 0.6 to 1.2 V, depending on the layer, so only the mean of many is a prediction. A state's shares are as the DFT code divides it among the atoms, and another division would give other shares.", "zero_of_the_shifts": "The blank only adds HfO₂ to HfO₂, which should shift nothing, yet its vacuum step lies 0.21 ± 0.05 V from that of the stack with no layer, for an unknown cause. So the zero of these shifts is unsure by about that much, and those from the blank were mostly more negative than the measured ones.", "threshold_shift_of_all_cells_V": {"mean": -0.871, "standard_error": 0.087, "cells": 127, "mean_from_the_stack_with_no_layer": -0.658}, "r2SCAN": {"vacuum_step_hafnia_less_silica_eV": -0.524, "slab_gap_eV": 4.185, "highest_filled_state_shares": {"O": 0.93, "Si": 0.0, "Hf": 0.05, "Ba": 0.02}, "lowest_empty_state_shares": {"O": 0.51, "Si": 0.04, "Hf": 0.35, "Ba": 0.1}, "threshold_shift_V": -0.726, "largest_force_left_eV_per_angstrom": 0.29, "dopants": {"Ba": {"effective_coordination_number": 5.32, "oxygen_bond_angstrom": 2.675, "share_of_its_oxygens_on_Si": 0.67, "share_of_its_oxygens_on_Hf": 0.57}}, "Si_O_Si_bridges": 44, "oxygens_on_one_Si": 8, "O_O_bonds": 0}, "structure_from_the_learned_potentials": {"cell_angstrom": [10.5, 10.5, 28.0], "elements": "O O Si O O O O O O Si Si Si Si O O Si O Si O O O Si Si O O Si O O Si O O O O Si O Si Si O O Si O O O O O O O O Si O O O Si O O O O Si Si Si Si O Si Si O O O O O Si O O Hf O O Hf O Hf Hf O O O Hf Hf O O Hf O Hf O Hf O O O Hf O Hf O O O O O Hf O O O O O O O O O O O O O O O O Hf O O Hf Hf O O O Hf O O Hf Hf O O O Hf O O Hf Hf O Hf Hf Hf Ba Ba O O O O Ba Ba", "tags": "11001001010010001110111011101010100111100110100101100101011000010011101021212121212121112222221211111221222211121111211111121122221122221221212211111111", "positions_angstrom": [[0.393, 2.979, 12.396], [4.533, 8.597, 9.983], [0.344, 5.976, 6.217], [9.718, 9.804, 5.405], [4.662, 1.553, 9.986], [4.152, 6.838, 7.904], [7.251, 0.693, 5.29], [8.796, 4.37, 11.46], [0.529, 8.757, 7.524], [6.11, 0.989, 10.664], [0.458, 9.596, 8.896], [3.5, 6.407, 6.476], [5.148, 5.446, 11.592], [6.832, 5.11, 6.767], [0.654, 3.058, 7.948], [5.507, 4.121, 6.635], [6.854, 10.368, 9.763], [9.377, 8.448, 11.194], [7.862, 5.486, 9.158], [6.113, 8.684, 7.909], [1.792, 2.384, 10.272], [5.346, 3.01, 9.649], [8.148, 5.663, 10.734], [4.323, 5.068, 6.02], [0.354, 8.65, 11.967], [1.623, 9.515, 11.431], [4.968, 5.316, 13.234], [5.189, 3.599, 8.143], [0.542, 2.093, 9.268], [5.562, 2.706, 5.763], [6.673, 5.948, 11.363], [8.28, 10.356, 7.493], [6.813, 2.482, 10.231], [6.818, 10.139, 8.176], [4.544, 0.043, 5.373], [1.76, 2.15, 11.906], [4.878, 6.736, 14.177], [5.964, 0.648, 12.198], [9.655, 9.166, 9.743], [5.759, 1.071, 5.926], [3.595, 9.379, 7.524], [3.97, 6.439, 11.108], [8.518, 2.258, 12.954], [9.48, 6.137, 7.146], [2.87, 2.663, 12.89], [8.721, 3.647, 7.497], [3.735, 7.748, 5.514], [1.752, 9.332, 9.844], [0.486, 8.895, 5.89], [9.709, 2.192, 10.257], [9.211, 6.843, 10.941], [1.92, 6.02, 6.694], [4.563, 8.34, 8.328], [9.395, 0.225, 14.547], [1.916, 9.595, 5.445], [4.87, 4.065, 10.818], [0.292, 7.362, 5.32], [4.171, 8.011, 11.472], [8.728, 1.676, 14.533], [8.717, 0.44, 6.021], [3.476, 9.358, 5.895], [0.119, 4.393, 5.738], [10.071, 3.192, 6.732], [9.396, 2.894, 11.718], [9.642, 1.796, 6.02], [0.574, 0.648, 8.52], [2.916, 8.828, 12.096], [1.487, 0.51, 12.037], [7.164, 1.673, 15.168], [8.234, 5.179, 7.634], [8.218, 9.014, 12.045], [5.866, 0.78, 7.523], [6.655, 5.907, 21.184], [4.915, 5.589, 17.089], [4.906, 7.02, 20.893], [6.621, 6.946, 17.18], [6.653, 4.534, 22.656], [4.946, 4.258, 18.517], [1.407, 3.243, 22.284], [4.886, 8.118, 17.027], [3.157, 4.534, 22.655], [6.683, 8.367, 18.753], [8.406, 8.493, 22.28], [3.176, 1.665, 17.503], [1.408, 9.748, 20.697], [1.571, 2.855, 16.959], [8.434, 4.459, 18.629], [9.644, 2.634, 15.501], [3.154, 5.907, 21.181], [3.155, 9.784, 22.656], [10.156, 0.66, 21.18], [10.156, 4.536, 22.657], [3.156, 2.093, 22.71], [6.656, 7.343, 22.709], [1.399, 9.444, 18.561], [1.407, 4.498, 20.7], [10.098, 6.925, 17.076], [10.192, 5.638, 19.02], [3.474, 6.783, 14.99], [6.218, 6.929, 15.061], [1.434, 5.57, 17.029], [8.404, 4.498, 20.701], [8.406, 3.243, 22.283], [10.123, 8.4, 18.657], [10.156, 2.095, 22.708], [3.155, 7.343, 22.706], [4.906, 1.772, 20.893], [10.156, 7.346, 22.708], [4.838, 0.321, 17.015], [1.478, 8.118, 16.953], [10.268, 0.421, 19.009], [8.404, 9.748, 20.696], [8.434, 0.638, 17.23], [1.472, 0.331, 16.977], [4.802, 2.808, 16.916], [3.15, 0.384, 19.054], [8.405, 7.022, 20.892], [3.15, 5.634, 18.978], [6.644, 5.64, 19.027], [6.518, 1.524, 17.192], [3.149, 8.343, 18.811], [6.871, 3.154, 18.327], [10.314, 1.599, 17.216], [6.655, 0.657, 21.183], [10.019, 3.148, 18.452], [3.193, 3.116, 18.894], [10.155, 9.786, 22.649], [1.407, 8.493, 22.28], [4.905, 9.745, 20.699], [1.407, 1.775, 20.893], [8.409, 9.525, 18.525], [1.427, 4.29, 18.552], [4.907, 4.496, 20.698], [6.656, 2.093, 22.709], [6.656, 9.784, 22.655], [4.906, 8.491, 22.282], [10.347, 6.84, 15.161], [8.405, 1.774, 20.892], [3.155, 0.657, 21.184], [3.198, 6.917, 17.245], [1.405, 7.023, 20.891], [4.907, 9.444, 18.579], [10.155, 5.908, 21.184], [4.907, 3.242, 22.282], [5.264, 2.652, 13.567], [0.903, 9.081, 14.608], [6.566, 0.412, 18.987], [8.376, 5.633, 17.038], [8.325, 8.221, 16.853], [5.043, 7.882, 12.893], [7.109, 9.346, 14.084], [1.042, 4.561, 14.645]]}, "structure_after_r2SCAN": {"cell_angstrom": [10.5, 10.5, 28.0], "elements": "O O Si O O O O O O Si Si Si Si O O Si O Si O O O Si Si O O Si O O Si O O O O Si O Si Si O O Si O O O O O O O O Si O O O Si O O O O Si Si Si Si O Si Si O O O O O Si O O Hf O O Hf O Hf Hf O O O Hf Hf O O Hf O Hf O Hf O O O Hf O Hf O O O O O Hf O O O O O O O O O O O O O O O O Hf O O Hf Hf O O O Hf O O Hf Hf O O O Hf O O Hf Hf O Hf Hf Hf Ba Ba O O O O Ba Ba", "tags": "11001001010010001110111011101010100111100110100101100101011000010011101021212121212121112222221211111221222211121111211111121122221122221221212211111111", "positions_angstrom": [[0.379, 2.997, 12.276], [4.568, 8.612, 9.952], [0.344, 5.976, 6.217], [9.718, 9.804, 5.405], [4.63, 1.491, 9.926], [4.152, 6.838, 7.904], [7.251, 0.693, 5.29], [8.796, 4.437, 11.423], [0.529, 8.757, 7.524], [6.067, 0.975, 10.665], [0.458, 9.596, 8.896], [3.5, 6.407, 6.476], [5.002, 5.412, 11.473], [6.832, 5.11, 6.767], [0.654, 3.058, 7.948], [5.507, 4.121, 6.635], [6.866, 10.393, 9.76], [9.43, 8.51, 11.244], [7.898, 5.536, 9.138], [6.113, 8.684, 7.909], [1.808, 2.36, 10.233], [5.26, 2.977, 9.634], [8.068, 5.7, 10.724], [4.323, 5.068, 6.02], [0.479, 8.484, 11.862], [1.656, 9.48, 11.35], [4.899, 5.293, 13.111], [5.189, 3.599, 8.143], [0.554, 2.092, 9.239], [5.562, 2.706, 5.763], [6.529, 5.866, 11.211], [8.28, 10.356, 7.493], [6.716, 2.516, 10.293], [6.818, 10.139, 8.176], [4.544, 0.043, 5.373], [1.713, 2.094, 11.856], [4.942, 6.739, 13.997], [5.889, 0.606, 12.182], [9.672, 9.171, 9.76], [5.759, 1.071, 5.926], [3.595, 9.379, 7.524], [3.849, 6.477, 11.064], [8.522, 2.208, 12.754], [9.48, 6.137, 7.146], [2.822, 2.538, 12.872], [8.721, 3.647, 7.497], [3.735, 7.748, 5.514], [1.795, 9.306, 9.769], [0.486, 8.895, 5.89], [9.684, 2.259, 10.137], [8.989, 6.96, 11.041], [1.92, 6.02, 6.694], [4.563, 8.34, 8.328], [9.792, 0.636, 14.696], [1.916, 9.595, 5.445], [4.649, 4.041, 10.724], [0.292, 7.362, 5.32], [4.188, 8.035, 11.418], [8.794, 1.89, 14.368], [8.717, 0.44, 6.021], [3.476, 9.358, 5.895], [0.119, 4.393, 5.738], [10.071, 3.192, 6.732], [9.388, 2.942, 11.589], [9.642, 1.796, 6.02], [0.574, 0.648, 8.52], [2.993, 8.926, 12.052], [1.363, 0.465, 11.93], [7.235, 1.661, 14.899], [8.234, 5.179, 7.634], [8.507, 9.299, 12.194], [5.866, 0.78, 7.523], [6.742, 5.906, 20.774], [4.99, 5.585, 16.699], [4.994, 7.02, 20.483], [6.716, 6.934, 16.887], [6.741, 4.534, 22.246], [5.003, 4.264, 18.126], [1.495, 3.243, 21.874], [4.979, 8.121, 16.678], [3.244, 4.534, 22.245], [6.768, 8.381, 18.41], [8.494, 8.493, 21.87], [3.244, 1.666, 17.075], [1.496, 9.748, 20.287], [1.643, 2.838, 16.5], [8.538, 4.422, 18.216], [9.519, 3.01, 15.28], [3.242, 5.906, 20.771], [3.243, 9.784, 22.246], [10.244, 0.66, 20.77], [10.243, 4.536, 22.247], [3.244, 2.093, 22.301], [6.744, 7.343, 22.299], [1.489, 9.472, 18.186], [1.495, 4.498, 20.29], [10.167, 6.947, 16.74], [10.269, 5.627, 18.625], [3.512, 6.867, 14.733], [6.33, 6.898, 14.783], [1.504, 5.57, 16.665], [8.492, 4.498, 20.291], [8.494, 3.242, 21.874], [10.191, 8.42, 18.287], [10.244, 2.095, 22.298], [3.243, 7.342, 22.296], [4.994, 1.771, 20.483], [10.244, 7.346, 22.298], [4.93, 0.323, 16.593], [1.561, 8.102, 16.649], [10.397, 0.447, 18.561], [8.492, 9.748, 20.286], [8.463, 0.681, 16.948], [1.605, 0.305, 16.554], [4.869, 2.824, 16.486], [3.241, 0.393, 18.638], [8.493, 7.022, 20.482], [3.242, 5.617, 18.593], [6.716, 5.645, 18.631], [6.583, 1.545, 16.893], [3.243, 8.35, 18.467], [6.912, 3.178, 17.985], [10.401, 1.555, 16.69], [6.743, 0.657, 20.773], [10.104, 3.136, 17.99], [3.25, 3.104, 18.467], [10.243, 9.786, 22.24], [1.495, 8.493, 21.87], [4.993, 9.744, 20.289], [1.495, 1.774, 20.483], [8.484, 9.539, 18.153], [1.468, 4.247, 18.138], [4.994, 4.496, 20.288], [6.744, 2.093, 22.299], [6.744, 9.784, 22.245], [4.994, 8.49, 21.872], [10.426, 6.942, 14.828], [8.493, 1.774, 20.482], [3.243, 0.657, 20.774], [3.274, 6.922, 16.929], [1.493, 7.023, 20.481], [4.979, 9.456, 18.192], [10.242, 5.908, 20.774], [4.994, 3.242, 21.872], [5.228, 2.665, 13.556], [1.081, 9.177, 14.42], [6.603, 0.416, 18.625], [8.458, 5.673, 16.685], [8.379, 8.27, 16.477], [5.145, 7.886, 12.74], [7.125, 9.416, 14.074], [1.115, 4.714, 14.286]]}, "run_times": ["melt and quench of 2 cells with the learned potential PET-MAD, 64 runs (152 atoms): 2,449 to 5,325 s each on 4 vCPUs (AMD EPYC, Intel Xeon).", "r²SCAN relaxation, 127 runs (152 atoms): 85 to 1,193 s each on 16 vCPUs (AMD EPYC, Intel Xeon).", "HSE06 single point, 4 runs (152 atoms): 328 to 542 s each on 16 vCPUs (AMD EPYC)."]}